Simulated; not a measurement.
{"series": "on Ge(100)-(2×1), with one H on each dimer atom: HfL₄ swaps L for the hydrogen of Ge–H", "what_changes": "the ligand L", "about": "These values are gathered from the members' own records, and the series may have further members that aren't given here. A pair of members is compared in the methods that have both. The methods disagree on it if two put it in opposite orders, each by more than any stated margin, and it's otherwise too close to tell if one is within that margin. Signs are counted likewise. A percentage is null where the mean size is within the margin. Agreement between methods doesn't show that they're right.", "quantities": [{"quantity": "the barrier from the lowest earlier minimum on the surface to the saddle, in eV", "methods_and_checks": ["Plane-wave PAW DFT on slabs in the DFT code, with no zero-point terms. A learned potential proposed the structures, r²SCAN+rVV10 converged them, and any other method is a single point on those. This sort of step hasn't been checked against measurements. Where 17 of our saddles' energies from the gas were set against experiments, mostly for small molecules on silicon and metals, r²SCAN+rVV10 was off by 0.38 eV on average (70% of their mean size), and too low in 16. On the same structures the error was 0.30 eV (55%) in rev-vdW-DF2, 0.28 eV (51%) in RPBE. RPBE has no dispersion term, so can put a state that dispersion binds, as it does a large adsorbed molecule, far too high. The methods' agreement is therefore also counted without it."], "members": [{"member": "Cl", "r²SCAN+rVV10": 1.24, "HSE06-D3(BJ)": 1.23, "rev-vdW-DF2": 1.1, "RPBE": 0.96, "ωB97M-V": 1.36}, {"member": "NEtMe", "note": "Its own record lists a doubt.", "r²SCAN+rVV10": 0.98, "HSE06-D3(BJ)": 1.02, "rev-vdW-DF2": 0.91, "RPBE": 1.78, "ωB97M-V": 1.13}, {"member": "NMe₂", "note": "Its value was withheld."}], "agreement": {"margin": 0.03, "all methods but RPBE": {"on_each_member's_sign": {"agree": 2, "disagree": 0}, "on_each_pair's_order": {"agree": 1, "disagree": 0}}, "all methods": {"on_each_member's_sign": {"agree": 2, "disagree": 0}, "on_each_pair's_order": {"agree": 0, "disagree": 1}}, "HSE06-D3(BJ) against r²SCAN+rVV10": {"on_each_member's_sign": {"agree": 2, "disagree": 0}, "on_each_pair's_order": {"agree": 1, "disagree": 0}, "mean_difference": 0.015, "mean_absolute_difference_as_percent_of_the_mean_size": 2.3, "mean_absolute_difference_in_changes_between_members_as_percent_of_their_mean_size": 19.2}, "rev-vdW-DF2 against r²SCAN+rVV10": {"on_each_member's_sign": {"agree": 2, "disagree": 0}, "on_each_pair's_order": {"agree": 1, "disagree": 0}, "mean_difference": -0.105, "mean_absolute_difference_as_percent_of_the_mean_size": 9.5, "mean_absolute_difference_in_changes_between_members_as_percent_of_their_mean_size": 26.9}, "ωB97M-V against r²SCAN+rVV10": {"on_each_member's_sign": {"agree": 2, "disagree": 0}, "on_each_pair's_order": {"agree": 1, "disagree": 0}, "mean_difference": 0.135, "mean_absolute_difference_as_percent_of_the_mean_size": 12.2, "mean_absolute_difference_in_changes_between_members_as_percent_of_their_mean_size": 11.5}, "RPBE against r²SCAN+rVV10": {"on_each_member's_sign": {"agree": 2, "disagree": 0}, "on_each_pair's_order": {"agree": 0, "disagree": 1}, "mean_difference": 0.26, "mean_absolute_difference_as_percent_of_the_mean_size": 48.6, "mean_absolute_difference_in_changes_between_members_as_percent_of_their_mean_size": 415.4}}}, {"quantity": "the largest rise on the whole way from the reactants to the products, any desorption included, in eV", "methods_and_checks": ["Plane-wave PAW DFT on slabs in the DFT code, with no zero-point terms. A learned potential proposed the structures, r²SCAN+rVV10 converged them, and any other method is a single point on those. This sort of step hasn't been checked against measurements. Where 17 of our saddles' energies from the gas were set against experiments, mostly for small molecules on silicon and metals, r²SCAN+rVV10 was off by 0.38 eV on average (70% of their mean size), and too low in 16. On the same structures the error was 0.30 eV (55%) in rev-vdW-DF2, 0.28 eV (51%) in RPBE. RPBE has no dispersion term, so can put a state that dispersion binds, as it does a large adsorbed molecule, far too high. The methods' agreement is therefore also counted without it."], "members": [{"member": "Cl", "r²SCAN+rVV10": 1.9, "HSE06-D3(BJ)": 2.03, "rev-vdW-DF2": 1.69, "RPBE": 1.47, "ωB97M-V": 1.93}, {"member": "NEtMe", "note": "Its own record lists a doubt.", "r²SCAN+rVV10": 1.64, "HSE06-D3(BJ)": 1.76, "rev-vdW-DF2": 1.52, "RPBE": 2.43, "ωB97M-V": 1.73}, {"member": "NMe₂", "note": "Its value was withheld."}], "agreement": {"margin": 0.03, "all methods but RPBE": {"on_each_member's_sign": {"agree": 2, "disagree": 0}, "on_each_pair's_order": {"agree": 1, "disagree": 0}}, "all methods": {"on_each_member's_sign": {"agree": 2, "disagree": 0}, "on_each_pair's_order": {"agree": 0, "disagree": 1}}, "HSE06-D3(BJ) against r²SCAN+rVV10": {"on_each_member's_sign": {"agree": 2, "disagree": 0}, "on_each_pair's_order": {"agree": 1, "disagree": 0}, "mean_difference": 0.125, "mean_absolute_difference_as_percent_of_the_mean_size": 7.1, "mean_absolute_difference_in_changes_between_members_as_percent_of_their_mean_size": 3.8}, "rev-vdW-DF2 against r²SCAN+rVV10": {"on_each_member's_sign": {"agree": 2, "disagree": 0}, "on_each_pair's_order": {"agree": 1, "disagree": 0}, "mean_difference": -0.165, "mean_absolute_difference_as_percent_of_the_mean_size": 9.3, "mean_absolute_difference_in_changes_between_members_as_percent_of_their_mean_size": 34.6}, "ωB97M-V against r²SCAN+rVV10": {"on_each_member's_sign": {"agree": 2, "disagree": 0}, "on_each_pair's_order": {"agree": 1, "disagree": 0}, "mean_difference": 0.06, "mean_absolute_difference_as_percent_of_the_mean_size": 3.4, "mean_absolute_difference_in_changes_between_members_as_percent_of_their_mean_size": 23.1}, "RPBE against r²SCAN+rVV10": {"on_each_member's_sign": {"agree": 2, "disagree": 0}, "on_each_pair's_order": {"agree": 0, "disagree": 1}, "mean_difference": 0.18, "mean_absolute_difference_as_percent_of_the_mean_size": 34.5, "mean_absolute_difference_in_changes_between_members_as_percent_of_their_mean_size": 469.2}}}, {"quantity": "the saddle's energy from the gas, in eV", "methods_and_checks": ["Plane-wave PAW DFT on slabs in the DFT code, with no zero-point terms. A learned potential proposed the structures, r²SCAN+rVV10 converged them, and any other method is a single point on those. This sort of step hasn't been checked against measurements. Where 17 of our saddles' energies from the gas were set against experiments, mostly for small molecules on silicon and metals, r²SCAN+rVV10 was off by 0.38 eV on average (70% of their mean size), and too low in 16. On the same structures the error was 0.30 eV (55%) in rev-vdW-DF2, 0.28 eV (51%) in RPBE. RPBE has no dispersion term, so can put a state that dispersion binds, as it does a large adsorbed molecule, far too high. The methods' agreement is therefore also counted without it."], "members": [{"member": "Cl", "r²SCAN+rVV10": 0.68, "HSE06-D3(BJ)": 0.44, "rev-vdW-DF2": 0.64, "RPBE": 1.47, "ωB97M-V": 0.69}, {"member": "NEtMe", "note": "Its own record lists a doubt.", "r²SCAN+rVV10": 0.12, "HSE06-D3(BJ)": -0.03, "rev-vdW-DF2": 0.15, "RPBE": 2.43, "ωB97M-V": 0.12}, {"member": "NMe₂", "note": "Its value was withheld."}], "agreement": {"margin": 0.03, "all methods but RPBE": {"on_each_member's_sign": {"agree": 1, "disagree": 0, "too_close_to_tell": 1}, "on_each_pair's_order": {"agree": 1, "disagree": 0}}, "all methods": {"on_each_member's_sign": {"agree": 1, "disagree": 0, "too_close_to_tell": 1}, "on_each_pair's_order": {"agree": 0, "disagree": 1}}, "HSE06-D3(BJ) against r²SCAN+rVV10": {"on_each_member's_sign": {"agree": 1, "disagree": 0, "too_close_to_tell": 1}, "on_each_pair's_order": {"agree": 1, "disagree": 0}, "mean_difference": -0.195, "mean_absolute_difference_as_percent_of_the_mean_size": 48.8, "mean_absolute_difference_in_changes_between_members_as_percent_of_their_mean_size": 16.1}, "rev-vdW-DF2 against r²SCAN+rVV10": {"on_each_member's_sign": {"agree": 2, "disagree": 0}, "on_each_pair's_order": {"agree": 1, "disagree": 0}, "mean_difference": -0.005, "mean_absolute_difference_as_percent_of_the_mean_size": 8.8, "mean_absolute_difference_in_changes_between_members_as_percent_of_their_mean_size": 12.5}, "ωB97M-V against r²SCAN+rVV10": {"on_each_member's_sign": {"agree": 2, "disagree": 0}, "on_each_pair's_order": {"agree": 1, "disagree": 0}, "mean_difference": 0.005, "mean_absolute_difference_as_percent_of_the_mean_size": 1.2, "mean_absolute_difference_in_changes_between_members_as_percent_of_their_mean_size": 1.8}, "RPBE against r²SCAN+rVV10": {"on_each_member's_sign": {"agree": 2, "disagree": 0}, "on_each_pair's_order": {"agree": 0, "disagree": 1}, "mean_difference": 1.55, "mean_absolute_difference_as_percent_of_the_mean_size": 387.5, "mean_absolute_difference_in_changes_between_members_as_percent_of_their_mean_size": 271.4}}}, {"quantity": "the adsorption energy, in eV", "methods_and_checks": ["Plane-wave PAW DFT on slabs in the DFT code, with no zero-point terms. A learned potential proposed the structures, r²SCAN+rVV10 converged them, and any other method is a single point on those. This sort of step hasn't been checked against measurements. Where 17 of our saddles' energies from the gas were set against experiments, mostly for small molecules on silicon and metals, r²SCAN+rVV10 was off by 0.38 eV on average (70% of their mean size), and too low in 16. On the same structures the error was 0.30 eV (55%) in rev-vdW-DF2, 0.28 eV (51%) in RPBE. RPBE has no dispersion term, so can put a state that dispersion binds, as it does a large adsorbed molecule, far too high. The methods' agreement is therefore also counted without it."], "members": [{"member": "Cl", "r²SCAN+rVV10": -0.56, "HSE06-D3(BJ)": -0.79, "rev-vdW-DF2": -0.46, "RPBE": 0.51, "ωB97M-V": -0.67}, {"member": "NEtMe", "note": "Its own record lists a doubt.", "r²SCAN+rVV10": -0.86, "HSE06-D3(BJ)": -1.05, "rev-vdW-DF2": -0.76, "RPBE": 0.65, "ωB97M-V": -1.02}, {"member": "NMe₂", "note": "Its own record lists a doubt.", "r²SCAN+rVV10": -0.69, "HSE06-D3(BJ)": -0.84, "rev-vdW-DF2": -0.61, "RPBE": 0.53, "ωB97M-V": -0.79}], "agreement": {"margin": 0.03, "all methods but RPBE": {"on_each_member's_sign": {"agree": 3, "disagree": 0}, "on_each_pair's_order": {"agree": 3, "disagree": 0}}, "all methods": {"on_each_member's_sign": {"agree": 0, "disagree": 3}, "on_each_pair's_order": {"agree": 0, "disagree": 2, "too_close_to_tell": 1}}, "HSE06-D3(BJ) against r²SCAN+rVV10": {"on_each_member's_sign": {"agree": 3, "disagree": 0}, "on_each_pair's_order": {"agree": 3, "disagree": 0}, "mean_difference": -0.19, "mean_absolute_difference_as_percent_of_the_mean_size": 27.0, "mean_absolute_difference_in_changes_between_members_as_percent_of_their_mean_size": 26.7}, "rev-vdW-DF2 against r²SCAN+rVV10": {"on_each_member's_sign": {"agree": 3, "disagree": 0}, "on_each_pair's_order": {"agree": 3, "disagree": 0}, "mean_difference": 0.0933, "mean_absolute_difference_as_percent_of_the_mean_size": 13.3, "mean_absolute_difference_in_changes_between_members_as_percent_of_their_mean_size": 6.7}, "ωB97M-V against r²SCAN+rVV10": {"on_each_member's_sign": {"agree": 3, "disagree": 0}, "on_each_pair's_order": {"agree": 3, "disagree": 0}, "mean_difference": -0.123, "mean_absolute_difference_as_percent_of_the_mean_size": 17.5, "mean_absolute_difference_in_changes_between_members_as_percent_of_their_mean_size": 20.0}, "RPBE against r²SCAN+rVV10": {"on_each_member's_sign": {"agree": 0, "disagree": 3}, "on_each_pair's_order": {"agree": 0, "disagree": 2, "too_close_to_tell": 1}, "mean_difference": 1.27, "mean_absolute_difference_as_percent_of_the_mean_size": 180.1, "mean_absolute_difference_in_changes_between_members_as_percent_of_their_mean_size": 146.7}}}, {"quantity": "the reaction energy, in eV", "methods_and_checks": ["Plane-wave PAW DFT on slabs in the DFT code, with no zero-point terms. A learned potential proposed the structures, r²SCAN+rVV10 converged them, and any other method is a single point on those. This sort of step hasn't been checked against measurements. Where 17 of our saddles' energies from the gas were set against experiments, mostly for small molecules on silicon and metals, r²SCAN+rVV10 was off by 0.38 eV on average (70% of their mean size), and too low in 16. On the same structures the error was 0.30 eV (55%) in rev-vdW-DF2, 0.28 eV (51%) in RPBE. RPBE has no dispersion term, so can put a state that dispersion binds, as it does a large adsorbed molecule, far too high. The methods' agreement is therefore also counted without it."], "members": [{"member": "Cl", "r²SCAN+rVV10": 1.34, "HSE06-D3(BJ)": 1.23, "rev-vdW-DF2": 1.23, "RPBE": 1.26, "ωB97M-V": 1.25}, {"member": "NEtMe", "note": "Its own record lists a doubt.", "r²SCAN+rVV10": 0.78, "HSE06-D3(BJ)": 0.71, "rev-vdW-DF2": 0.75, "RPBE": 1.04, "ωB97M-V": 0.72}, {"member": "NMe₂", "note": "Its own record lists a doubt.", "r²SCAN+rVV10": 0.81, "HSE06-D3(BJ)": 0.77, "rev-vdW-DF2": 0.79, "RPBE": 1.08, "ωB97M-V": 0.75}], "agreement": {"margin": 0.03, "all methods but RPBE": {"on_each_member's_sign": {"agree": 3, "disagree": 0}, "on_each_pair's_order": {"agree": 2, "disagree": 0, "too_close_to_tell": 1}}, "all methods": {"on_each_member's_sign": {"agree": 3, "disagree": 0}, "on_each_pair's_order": {"agree": 2, "disagree": 0, "too_close_to_tell": 1}}, "HSE06-D3(BJ) against r²SCAN+rVV10": {"on_each_member's_sign": {"agree": 3, "disagree": 0}, "on_each_pair's_order": {"agree": 2, "disagree": 0, "too_close_to_tell": 1}, "mean_difference": -0.0733, "mean_absolute_difference_as_percent_of_the_mean_size": 7.5, "mean_absolute_difference_in_changes_between_members_as_percent_of_their_mean_size": 12.5}, "rev-vdW-DF2 against r²SCAN+rVV10": {"on_each_member's_sign": {"agree": 3, "disagree": 0}, "on_each_pair's_order": {"agree": 2, "disagree": 0, "too_close_to_tell": 1}, "mean_difference": -0.0533, "mean_absolute_difference_as_percent_of_the_mean_size": 5.5, "mean_absolute_difference_in_changes_between_members_as_percent_of_their_mean_size": 16.1}, "ωB97M-V against r²SCAN+rVV10": {"on_each_member's_sign": {"agree": 3, "disagree": 0}, "on_each_pair's_order": {"agree": 2, "disagree": 0, "too_close_to_tell": 1}, "mean_difference": -0.07, "mean_absolute_difference_as_percent_of_the_mean_size": 7.2, "mean_absolute_difference_in_changes_between_members_as_percent_of_their_mean_size": 5.4}, "RPBE against r²SCAN+rVV10": {"on_each_member's_sign": {"agree": 3, "disagree": 0}, "on_each_pair's_order": {"agree": 2, "disagree": 0, "too_close_to_tell": 1}, "mean_difference": 0.15, "mean_absolute_difference_as_percent_of_the_mean_size": 20.8, "mean_absolute_difference_in_changes_between_members_as_percent_of_their_mean_size": 62.5}}}]}